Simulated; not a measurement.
{"material": "amorphous SiO₂/largely crystalline HfO₂ with an oxide layer of 75% Rb and 25% Ga", "family": "dipole layers between amorphous silica and largely crystalline hafnia", "design": {"dopant": "Ga", "codopant": "Rb", "share": 75}, "added_cations_1e14_per_cm2": {"Ga": 1.81, "Rb": 5.44}, "method": "Learned potentials made this structure. NEP89 quenched the two films, and PET-MAD relaxed them, and then, with every mass set to 25 u, melted the middle of the stack at 5000 K, held it at 3200 K for 4.5 ps, cooled it to 1400 K in 9 ps and then to 100 K, and relaxed it. r²SCAN at 500 eV (PAW, Γ point, dipole correction) then relaxed it for up to 12 steps, towards 0.12 eV/Å. Atoms tagged 0 stayed where the potentials put them, and those tagged 2 moved as one body. The undoped stacks' and crystalline oxides' values were calculated beforehand in the DFT code, with the same PAW files. A threshold shift is the vacuum step of a blank, which is the same stack with a layer of HfO₂, less this stack's.", "check_against_measurements": "This method missed its check: for six elements, differences between mean shifts were 0.32 V off, where 0.25 was allowed and predicting no change gives 0.44. That supports a large change's direction, and not its size. The other quantities are unchecked. No measured shift was compared for Ga. No measured shift was compared for Rb.", "limits": "There is no silicon channel, gate metal or fixed charge, and the layer was put at the interface by hand. The potentials have no explicit long-range electrostatics. PET-MAD's energies favour large dipoles more than r²SCAN's do, so it probably exaggerates differences between layers. The slab's free faces can set its gap. The melt's height is fixed by an assumed volume for each oxide, which the added thickness mostly repeats.", "note": "This is one small glass. Its step scatters from glass to glass by 0.6 to 1.2 V, depending on the layer, so only the mean of many is a prediction. A state's shares are as the DFT code divides it among the atoms, and another division would give other shares.", "zero_of_the_shifts": "The blank only adds HfO₂ to HfO₂, which should shift nothing, yet its vacuum step lies 0.26 ± 0.05 V from that of the stack with no layer, for an unknown cause. So the zero of these shifts is unsure by about that much, and those from the blank were mostly more negative than the measured ones.", "threshold_shift_of_all_cells_V": {"mean": -1.394, "standard_error": 0.114, "cells": 125, "mean_from_the_stack_with_no_layer": -1.127}, "r2SCAN": {"vacuum_step_hafnia_less_silica_eV": 2.807, "slab_gap_eV": 1.248, "highest_filled_state_shares": {"O": 0.95, "Si": 0.0, "Hf": 0.05, "Rb": 0.0, "Ga": 0.0}, "lowest_empty_state_shares": {"O": 0.62, "Si": 0.35, "Hf": 0.0, "Rb": 0.03, "Ga": 0.0}, "threshold_shift_V": -4.396, "largest_force_left_eV_per_angstrom": 0.093, "dopants": {"Ga": {"effective_coordination_number": 4.45, "oxygen_bond_angstrom": 1.872, "share_of_its_oxygens_on_Si": 0.62, "share_of_its_oxygens_on_Hf": 0.5}, "Rb": {"effective_coordination_number": 5.48, "oxygen_bond_angstrom": 2.87, "share_of_its_oxygens_on_Si": 0.62, "share_of_its_oxygens_on_Hf": 0.52}}, "Si_O_Si_bridges": 42, "oxygens_on_one_Si": 11, "O_O_bonds": 0}, "structure_from_the_learned_potentials": {"cell_angstrom": [10.5, 10.5, 29.0], "elements": "O Si O O Si O O O O O O O Si Si O O Si Si O O Si O O O O O O Si Si O Si Si O Si Si Si O Si O O O Si Si O O O O O Si Si O O Si Si O O O O O O Si O O O O Si O O O O Si O O O O Hf O O Hf O O O O O O O Hf O O O O O O Hf O O O O Hf O O O Hf Hf O O Hf Hf O O O O O O O O Hf O Hf O Hf Hf O Hf O Hf O Hf O Hf Hf O Hf O O Hf O Hf Hf O O Hf O Hf Rb O Ga O O Rb Rb Rb Ga O O Rb Rb O", "tags": "11101010001001110000010010011111101100010101111100010010000101001011001012222211221111222121212211221211112221111112122212222121211121212221121111111111111111", "positions_angstrom": [[4.274, 4.754, 12.928], [0.298, 8.675, 10.928], [8.191, 3.546, 11.345], [10.174, 3.996, 5.159], [8.162, 10.357, 11.004], [6.128, 1.006, 5.637], [2.997, 2.73, 9.996], [4.032, 7.667, 8.26], [0.287, 7.834, 7.475], [8.171, 8.088, 7.824], [4.579, 9.034, 10.241], [9.475, 1.37, 5.55], [5.433, 10.312, 6.531], [3.477, 4.064, 9.446], [7.962, 0.541, 9.508], [7.796, 1.016, 12.074], [9.619, 8.668, 8.224], [2.504, 10.096, 6.792], [2.319, 4.42, 5.537], [2.261, 8.677, 5.99], [0.765, 8.012, 5.93], [6.691, 7.09, 9.8], [1.303, 0.606, 6.42], [10.314, 9.224, 5.319], [7.05, 9.138, 11.261], [5.412, 8.695, 6.213], [7.575, 3.194, 5.461], [0.762, 6.296, 12.639], [4.406, 2.151, 16.254], [3.898, 5.332, 10.298], [5.851, 8.086, 10.784], [7.013, 2.432, 11.671], [10.236, 4.02, 9.696], [4.936, 7.294, 6.956], [3.9, 5.875, 11.906], [9.834, 3.837, 11.304], [6.409, 2.52, 7.763], [6.594, 1.3, 8.824], [6.242, 6.45, 7.403], [0.185, 2.716, 11.986], [8.523, 5.543, 8.382], [1.174, 6.127, 15.715], [10.264, 0.127, 6.204], [6.144, 2.064, 10.244], [6.09, 2.813, 12.901], [0.798, 4.776, 16.494], [5.01, 7.116, 11.825], [6.607, 2.15, 18.059], [9.132, 2.937, 5.867], [0.816, 5.0, 5.791], [6.099, 10.469, 8.014], [1.896, 8.628, 10.378], [6.217, 2.586, 6.138], [9.75, 4.507, 8.256], [2.318, 6.261, 12.138], [9.269, 3.171, 7.471], [0.504, 5.069, 7.389], [4.152, 6.164, 6.079], [0.719, 6.55, 5.227], [4.668, 0.58, 16.406], [3.755, 4.588, 6.31], [9.868, 8.138, 9.719], [2.544, 9.824, 8.385], [3.454, 4.271, 7.874], [9.801, 10.005, 11.228], [7.463, 6.754, 8.396], [5.587, 5.138, 15.526], [0.273, 7.831, 12.284], [3.888, 0.28, 6.39], [4.923, 3.544, 5.811], [3.252, 8.705, 9.343], [9.679, 10.195, 7.666], [9.278, 0.654, 20.23], [2.842, 2.472, 21.821], [0.116, 2.463, 22.016], [4.246, 7.713, 22.311], [2.874, 0.714, 23.772], [8.126, 0.715, 23.773], [10.308, 4.059, 18.169], [9.561, 6.062, 18.339], [0.11, 5.96, 22.02], [8.12, 4.214, 23.787], [3.924, 4.169, 20.206], [8.458, 4.195, 16.775], [6.899, 4.207, 19.414], [4.014, 9.418, 18.358], [9.493, 4.21, 22.312], [2.87, 4.212, 23.782], [0.436, 0.708, 23.831], [1.586, 7.546, 19.579], [2.834, 5.957, 21.824], [6.547, 9.521, 18.115], [8.084, 5.958, 21.826], [7.962, 5.974, 19.633], [8.093, 2.474, 21.826], [0.117, 9.458, 22.012], [6.736, 0.657, 20.061], [4.067, 7.667, 20.193], [1.584, 2.462, 23.404], [8.123, 7.711, 23.777], [1.271, 9.618, 18.147], [5.682, 7.718, 23.841], [5.387, 7.779, 18.373], [0.099, 0.724, 18.689], [1.521, 4.458, 19.339], [9.304, 4.139, 20.114], [4.246, 4.214, 22.311], [6.835, 2.466, 23.408], [5.363, 9.462, 22.02], [3.575, 2.774, 15.002], [9.253, 9.537, 18.137], [9.32, 7.828, 20.164], [6.807, 7.702, 19.916], [3.934, 6.18, 17.981], [5.898, 2.759, 15.778], [0.432, 7.711, 23.836], [6.634, 4.129, 17.28], [5.686, 0.714, 23.834], [9.498, 7.709, 22.308], [5.679, 4.214, 23.84], [7.881, 9.456, 19.713], [4.252, 0.716, 22.308], [2.871, 7.711, 23.779], [6.83, 5.963, 23.412], [5.367, 2.467, 22.018], [7.847, 2.398, 19.701], [5.36, 5.966, 22.025], [2.62, 9.431, 19.719], [2.841, 9.461, 21.823], [2.919, 5.889, 19.695], [0.003, 7.9, 18.39], [3.961, 2.503, 17.829], [1.583, 9.458, 23.404], [10.206, 5.34, 11.865], [8.093, 9.461, 21.824], [2.679, 2.584, 19.532], [0.429, 4.21, 23.838], [9.503, 0.71, 22.306], [6.833, 9.463, 23.406], [4.013, 0.859, 20.089], [1.195, 2.341, 18.062], [1.579, 5.958, 23.408], [2.716, 6.397, 15.324], [5.301, 0.623, 18.516], [2.847, 2.014, 12.545], [1.552, 0.784, 20.058], [4.334, 6.336, 16.118], [9.252, 2.24, 18.232], [6.738, 6.176, 17.921], [2.769, 9.28, 15.818], [8.102, 6.834, 15.625], [7.126, 0.101, 15.531], [5.127, 3.773, 14.267], [0.47, 6.021, 14.195], [0.523, 7.42, 16.453], [10.039, 3.068, 14.709], [0.688, 1.423, 9.477], [5.226, 7.896, 16.314]]}, "structure_after_r2SCAN": {"cell_angstrom": [10.5, 10.5, 29.0], "elements": "O Si O O Si O O O O O O O Si Si O O Si Si O O Si O O O O O O Si Si O Si Si O Si Si Si O Si O O O Si Si O O O O O Si Si O O Si Si O O O O O O Si O O O O Si O O O O Si O O O O Hf O O Hf O O O O O O O Hf O O O O O O Hf O O O O Hf O O O Hf Hf O O Hf Hf O O O O O O O O Hf O Hf O Hf Hf O Hf O Hf O Hf O Hf Hf O Hf O O Hf O Hf Hf O O Hf O Hf Rb O Ga O O Rb Rb Rb Ga O O Rb Rb O", "tags": "11101010001001110000010010011111101100010101111100010010000101001011001012222211221111222121212211221211112221111112122212222121211121212221121111111111111111", "positions_angstrom": [[4.291, 4.77, 12.916], [0.315, 8.68, 10.924], [8.325, 3.543, 11.221], [10.174, 3.996, 5.159], [8.186, 10.381, 10.983], [6.128, 1.006, 5.637], [3.184, 2.6, 9.902], [4.032, 7.667, 8.26], [0.287, 7.834, 7.475], [8.171, 8.088, 7.824], [4.605, 9.054, 10.218], [9.475, 1.37, 5.55], [5.433, 10.312, 6.531], [3.626, 3.982, 9.434], [7.975, 0.529, 9.469], [7.852, 1.058, 12.021], [9.619, 8.668, 8.224], [2.504, 10.096, 6.792], [2.319, 4.42, 5.537], [2.261, 8.677, 5.99], [0.765, 8.012, 5.93], [6.718, 7.109, 9.789], [1.303, 0.606, 6.42], [10.314, 9.224, 5.319], [7.077, 9.166, 11.231], [5.412, 8.695, 6.213], [7.575, 3.194, 5.461], [0.943, 6.289, 12.543], [5.077, 2.202, 16.094], [4.129, 5.224, 10.262], [5.887, 8.114, 10.775], [7.123, 2.486, 11.596], [10.328, 4.049, 9.662], [4.936, 7.294, 6.956], [4.005, 5.86, 11.851], [9.956, 3.841, 11.287], [6.409, 2.52, 7.763], [6.594, 1.3, 8.824], [6.242, 6.45, 7.403], [0.33, 2.704, 11.913], [8.523, 5.543, 8.382], [1.816, 6.308, 15.529], [10.264, 0.127, 6.204], [6.198, 2.085, 10.209], [6.164, 2.969, 12.721], [1.601, 4.981, 16.389], [5.075, 7.133, 11.794], [7.365, 2.285, 17.81], [9.132, 2.937, 5.867], [0.816, 5.0, 5.791], [6.099, 10.469, 8.014], [1.91, 8.679, 10.37], [6.217, 2.586, 6.138], [9.75, 4.507, 8.256], [2.417, 6.282, 11.833], [9.269, 3.171, 7.471], [0.504, 5.069, 7.389], [4.152, 6.164, 6.079], [0.719, 6.55, 5.227], [5.504, 0.67, 16.178], [3.755, 4.588, 6.31], [9.889, 8.138, 9.71], [2.544, 9.824, 8.385], [3.454, 4.271, 7.874], [9.817, 10.003, 11.213], [7.463, 6.754, 8.396], [6.115, 5.338, 15.211], [0.34, 7.806, 12.25], [3.888, 0.28, 6.39], [4.923, 3.544, 5.811], [3.261, 8.715, 9.354], [9.679, 10.195, 7.666], [10.028, 0.818, 19.986], [3.618, 2.612, 21.59], [0.892, 2.604, 21.785], [5.022, 7.854, 22.08], [3.65, 0.855, 23.541], [8.902, 0.856, 23.542], [11.112, 4.224, 18.066], [10.278, 6.191, 18.108], [0.886, 6.101, 21.789], [8.896, 4.355, 23.556], [4.694, 4.306, 19.951], [9.071, 4.335, 16.406], [7.662, 4.345, 19.16], [4.746, 9.576, 18.142], [10.269, 4.351, 22.08], [3.646, 4.353, 23.551], [1.212, 0.849, 23.6], [2.324, 7.665, 19.307], [3.61, 6.098, 21.593], [7.288, 9.642, 17.902], [8.86, 6.098, 21.595], [8.69, 6.122, 19.41], [8.869, 2.614, 21.595], [0.893, 9.599, 21.781], [7.491, 0.804, 19.832], [4.819, 7.792, 19.942], [2.36, 2.603, 23.173], [8.899, 7.852, 23.546], [2.007, 9.756, 17.921], [6.458, 7.858, 23.61], [6.113, 7.923, 18.15], [0.871, 0.876, 18.483], [2.255, 4.582, 19.22], [10.054, 4.28, 19.891], [5.022, 4.355, 22.08], [7.611, 2.607, 23.177], [6.139, 9.603, 21.788], [4.075, 2.765, 14.937], [9.988, 9.706, 17.9], [10.072, 7.981, 19.916], [7.55, 7.838, 19.688], [4.596, 6.332, 17.721], [6.452, 2.969, 15.568], [1.208, 7.852, 23.605], [7.313, 4.285, 17.044], [6.462, 0.855, 23.603], [10.274, 7.85, 22.077], [6.455, 4.355, 23.609], [8.632, 9.595, 19.497], [5.028, 0.857, 22.076], [3.647, 7.852, 23.548], [7.606, 6.104, 23.18], [6.143, 2.608, 21.787], [8.61, 2.539, 19.461], [6.136, 6.106, 21.794], [3.358, 9.546, 19.502], [3.617, 9.602, 21.592], [3.665, 6.023, 19.486], [0.721, 8.055, 18.166], [4.696, 2.53, 17.666], [2.359, 9.599, 23.172], [10.315, 5.333, 11.867], [8.869, 9.602, 21.593], [3.449, 2.698, 19.378], [1.205, 4.35, 23.606], [10.279, 0.851, 22.075], [7.609, 9.604, 23.174], [4.771, 0.994, 19.891], [1.977, 2.493, 17.877], [2.355, 6.099, 23.177], [3.316, 6.633, 15.019], [6.054, 0.75, 18.331], [3.21, 2.041, 12.552], [2.301, 0.895, 19.856], [4.933, 6.551, 15.884], [10.025, 2.418, 17.968], [7.434, 6.314, 17.688], [3.522, 9.489, 15.643], [8.685, 7.045, 15.407], [8.176, 0.576, 15.662], [5.45, 3.942, 14.188], [0.96, 6.001, 14.098], [1.142, 7.621, 16.178], [10.907, 3.124, 14.814], [0.791, 1.426, 9.542], [5.896, 8.059, 16.083]]}, "run_times": ["melt and quench of 2 cells with the learned potential PET-MAD, 64 runs (158 atoms): 2,617 to 5,335 s each on 4 vCPUs (AMD EPYC, Intel Xeon).", "r²SCAN relaxation, 125 runs (158 atoms): 124 to 1,173 s each on 16 vCPUs (AMD EPYC, Intel Xeon).", "HSE06 single point, 4 runs (158 atoms): 615 to 832 s each on 16 vCPUs (Intel Xeon)."]}